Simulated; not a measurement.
{"formula": "CoGa", "space_group": "P2_1", "property": "plasma frequency and Fermi velocity", "method": {"name": "r²SCAN", "program": "The DFT code and BoltzTraP2 26.3.1", "known_error": "In our tests on 28 metals, its plasma frequencies missed the measured ones by 13% in the median and were mostly too high, most of all in the magnets Fe and FeSn, at 1.7 and 2.6 times the measured."}, "notes": ["BoltzTraP2 interpolated the bands from 275 irreducible k-points. The sums over the Fermi surface are at 300 K, without spin–orbit coupling. The plasma frequency is Drude's, unscreened. All electrons are taken to have one mean free path λ, which isn't calculated. Correlations that make electrons heavier are left out.", "These are the figures of the magnetic order that is given, and can change much with that order.", "The remaining notes are on the crystal's structure and ground state.", "r²SCAN puts the magnetic metals Cr, Fe and Co too low in energy beside many of their compounds, so one that has been made can seem unstable, most of all where that element is among its competing phases.", "r²SCAN can give a metal moments that are too large, or that the real one lacks, and can choose the wrong order."], "caution": "The crystal's structure or ground state is in some doubt; see the notes after the results.", "structure": {"cell": {"a": 4.64, "b": 4.567, "c": 4.661, "beta": 90.84}, "sites": [["Co", "2a", 0.094, 0, 0.3757], ["Co", "2a", 0.3859, 0.2157, 0.8532], ["Ga", "2a", 0.101, 0.521, 0.1427], ["Ga", "2a", 0.4199, 0.7049, 0.6583]], "relaxed_in": "r²SCAN", "starting_structure": "a calculated one from the Alexandria database"}, "values": {"plasma_frequency_eV": 1.88, "rms_fermi_velocity_1e5_m_per_s": 1.75, "resistivity_times_mean_free_path_1e-16_ohm_m2": 25.7, "lowest_plasma_frequency_eV": 1.2, "highest_plasma_frequency_eV": 2.45, "resistivity_times_mean_free_path_along_best_axis_1e-16_ohm_m2": 15.2, "resistivity_times_mean_free_path_along_worst_axis_1e-16_ohm_m2": 53.5}, "ground_state": {"method": "r²SCAN", "program": "dft", "energy_above_hull_meV_per_atom": 84, "magnetic_order": "antiferromagnetic", "kind_of_order_is_decided_in_this_method": false}, "notes_on_the_results": {"notes": ["The plasma frequency is 2.45 eV along b, 1.78 at 2° from [10−1] and 1.20 along [101], with a root mean square of 1.88. On their own k-mesh, these sums have 0.54 states per eV and atom at the Fermi level.", "The resistivity times λ is 15.2 × 10⁻¹⁶ Ω m² along b, 31.0 along [10−1] and 53.5 along [101], with a harmonic mean of 25.7.", "The remaining notes are on the crystal's structure and ground state.", "The crystal's relaxation began in space group P2_13 with 8 atoms in the primitive cell, and didn't keep that symmetry.", "The crystal lies 84 meV per atom above another structure of this formula, a measured one (COD 1540151) in space group Pm-3m.", "The magnetic order is undecided, since the lowest states are too close to rank with confidence.", "Against the structure on which the magnetic orders were first compared, the lowest one's relaxation strains the crystal by up to 1.6% and shifts atoms by up to 0.10 Å."]}, "run_times": {"this_property": ["r²SCAN single point with band energies, 3 runs (16 atoms, 512 k-points, spin-polarised): from 86 s (bands at 104 k-points) to 2.7 min (bands at 320 k-points) on 16 vCPUs (AMD EPYC), summing to 6.2 min.", "BoltzTraP2, band interpolation and Boltzmann transport, 2 runs (16 atoms, 14 bands): 5 s (104 irreducible k-points) and 5 s (275 irreducible k-points) on 4 vCPUs (AMD EPYC).", "Together these used 1.7 vCPU-hours."]}}